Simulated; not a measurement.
{"formula": "Fe2TiSn", "space_group": "Fm-3m", "property": "surface energy and work function", "of": {"face": "(1 1 1)", "termination": "half a plane of Sn, with Fe at 0.89 Å beneath it as cut"}, "method": {"name": "r²SCAN on a slab", "program": "dft", "known_error": "In our r²SCAN tests on four faces of Fe and Ni, work functions were 0.25 to 1.0 eV too low, and Fe's mean surface energy matched measurement; other magnets' are untested."}, "notes": ["Those differ slightly, which adds to the error of any difference between the runs, and can by itself fail a check.", "The slab was started in the crystal's magnetic order, and no other was tried at the face.", "The surface stress is rough: in our test on one face of a metal, it went from 0.8 to 1.9 N/m with the mesh and the thickness.", "The moments are sizes, for each element's outermost atoms, however deep those lie. Each is within a sphere whose radius is about 0.4 of its atom's shortest bond, so a change in that bond at the face changes the value by that alone.", "The cut leaves half of one plane on each side, and a face that ends in a whole plane can have very different values.", "The slab is bare and stoichiometric. A learned potential (PET-OMat) chose its cut and starting positions, from which r²SCAN relaxed it. A reconstruction may have been missed, and no other thickness was tried.", "The values leave out spin–orbit coupling.", "The remaining notes are on the crystal's structure and ground state.", "r²SCAN puts the magnetic metals Cr, Fe and Co too low in energy beside many of their compounds, so one that has been made can seem unstable, most of all where that element is among its competing phases.", "r²SCAN can give a metal moments that are too large, or that the real one lacks, and can choose the wrong order."], "caution": "Some of these results are doubtful; see the notes after them.", "values": {"surface_energy_J_per_m2": 1.94, "work_function_eV": 4.47, "tensile_surface_stress_averaged_over_directions_N_per_m": 1.0, "outer_atoms_move_out_from_slab_middle_A": {"Sn": -0.01}, "moment_within_spheres_of_topmost_atoms_μB": {"Fe": {"least": 2.49, "greatest": 2.98}}, "their_moment_within_spheres_in_the_crystal_μB": {"Fe": 2.19}}, "structure": {"cell": {"a": 6.133}, "sites": [["Fe", "8c", 0.25, 0.25, 0.25], ["Ti", "4a", 0, 0, 0], ["Sn", "4b", 0.5, 0.5, 0.5]], "relaxed_in": "r²SCAN", "starting_structure": "a measured one from the Crystallography Open Database", "slab": {"atoms": 48, "thickness_A": 10.6, "surface_cell": {"a": 4.36, "b": 14.94, "gamma": 90.0}}}, "ground_state": {"method": "r²SCAN", "program": "dft", "energy_above_hull_meV_per_atom": 69, "magnetic_order": "antiferromagnetic"}, "notes_on_the_results": {"notes": ["Relaxing forms new Fe–Fe bonds of 2.43 Å in place of severed ones.", "It moves Fe atoms by up to 2.9 Å, so the values are of a face that has rearranged, and may no longer end as it was cut.", "The cut breaks 24.6 Fe–Sn (2.66 Å), 18.4 Fe–Fe (3.03 to 3.08 Å), 18.4 Ti–Sn (3.03 to 3.08 Å) and 12.3 Fe–Ti (2.66 Å) bonds per nm², for the two new faces together.", "Another cut of this face gives 1.93 J/m², as the mean of its two sides.", "The remaining notes are on the crystal's structure and ground state.", "In its magnetic order, a distortion strains the crystal by up to 1.1%, which is averaged out in the structure that is given."]}, "run_times": {"this_property": ["The learned potential PET-OMat, first guess at the structure, which DFT may not use (8 atoms): 10 s on 4 vCPUs (AMD EPYC).", "The learned potential PET-OMat, screening and relaxations of candidate slabs, 4 runs (at most 96 atoms): from 39 s (1 face) to 1.9 min (8 faces) on 16 vCPUs, summing to 4.4 min.", "r²SCAN relaxation in a fixed cell (24 atoms, 54 k-points, spin-polarised, cell with vacuum, 5 steps): 49 s on 16 vCPUs (AMD EPYC).", "r²SCAN relaxation in a fixed cell (48 atoms, 27 k-points, spin-polarised, cell with vacuum, 5 steps): 8 s on one H100 GPU.", "r²SCAN single point, 2 runs (spin-polarised): 62 s (16 atoms, 988 k-points) and 70 s (24 atoms, 117 k-points, cell with vacuum) on 16 vCPUs (AMD EPYC).", "r²SCAN single point (8 atoms, 1,755 k-points, spin-polarised): 50 s on 4 vCPUs (AMD EPYC).", "r²SCAN single point (48 atoms, 52 k-points, spin-polarised, cell with vacuum): 8 s on one H100 GPU.", "r²SCAN relaxation in a fixed cell, 2 runs (45 k-points, spin-polarised, cell with vacuum, 6 steps): 3.4 min (32 atoms) and 3.7 min (24 atoms) on 16 vCPUs (Intel Xeon).", "r²SCAN single point, 5 runs (spin-polarised): from 34 s (8 atoms, 1,859 k-points) to 4.9 min (24 atoms, 104 k-points, cell with vacuum) on 16 vCPUs (Intel Xeon), summing to 13 min.", "r²SCAN relaxation in a fixed cell (16 atoms, 81 k-points, spin-polarised, cell with vacuum, 6 steps): 3.6 min on 16 vCPUs (Intel Xeon).", "r²SCAN single point (16 atoms, 169 k-points, spin-polarised, cell with vacuum): 11 min on 16 vCPUs (Intel Xeon).", "Together these used 11 vCPU-hours and 16 s of an H100.", "These runs were for 5 cuts of its faces together."]}}